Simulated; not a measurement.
{"formula": "KLa2TaO6", "space_group": "C2/m", "property": "lattice thermal conductivity", "of": {"temperature_K": 600}, "method": {"name": "the phonons' Boltzmann equation with three-phonon, four-phonon and isotope scattering, and wave-like tunnelling between branches, on forces from r²SCAN", "program": "The DFT code, phono3py 4.13 and FourPhonon 1.3, with our own scripts for the force constants", "known_error": "In our test of r²SCAN near 300 K on 7 crystals with such strongly damped phonons, it was typically a factor of 1.4 from the measured value, and mostly too low."}, "notes": ["The crystal is taken as perfectly ordered, and any mixing of its elements on one kind of site, as in a solid solution, would usually lower the conductivity, and greatly if their masses differ widely.", "The conductivity is a mean over directions, for the perfect lattice as it is at 0 K, whether or not that survives to this temperature.", "The force constants were fitted to the forces in 70 randomly displaced supercells, with Born charges found by perturbation theory with r²SCAN.", "The strongest bonds set the cubic forces' share, which says little of a loosely held atom.", "The carriers' medians are weighted by the heat that each mode carries, and that of the free path needn't be the product of the other two. These medians follow whichever modes still carry the heat, so more scattering can raise them.", "Branches are counted from the lowest at each wavevector.", "The phonons' mesh has 270 wavevectors, and a listed mode's share of the heat is that of all its equivalent wavevectors together. The modes nearest Γ also stand for the longer waves that the mesh misses, so their shares, and those of the lowest frequencies, depend on the mesh.", "Tunnelling between branches is in the conductivity, and is left out of the shares of the heat and of the medians.", "An element's sites are numbered in the order in which the structure lists them.", "Wavevectors q are in the reciprocal axes of the conventional cell.", "The values leave out spin–orbit coupling.", "The remaining notes are on the crystal's structure and ground state.", "In a wide-gap oxide of Ti, V, Nb, Ta, Mo or W, the gap in r²SCAN is typically 0 to 15% below the measured edge of absorption, by our tests."], "caution": "Some of these results are doubtful; see the notes after them.", "values": {"conductivity_W_per_m_K": 2.2, "conductivity_by_axis_W_per_m_K": {"a": 2.2, "b": 2.5, "c": 1.8}, "principal_conductivities_W_per_m_K": [1.8, 2.2, 2.5], "isotopically_pure_conductivity_W_per_m_K": 2.2, "conductivity_in_100_nm_grains_W_per_m_K": 1.8, "conductivity_by_axis_within_one_100_nm_grain_W_per_m_K": {"a": 1.9, "b": 2.1, "c": 1.5}, "frequency_below_which_heat_is_carried_in_100_nm_grains_cm-1": {"50%": 56, "90%": 259}, "percent_of_heat_by_the_lowest_three_branches_in_100_nm_grains": 72, "lattice_thermal_diffusivity_mm2_per_s": 0.88, "isochoric_heat_capacity_MJ_per_m3_K": 2.47, "heat_carriers": {"median_free_path_nm": 16, "median_speed_km_per_s": 2.5, "median_lifetime_ps": 5.5, "percent_of_heat_capacity_that_carries_half_the_heat": 0.73}, "frequency_below_which_heat_is_carried_cm-1": {"50%": 50, "90%": 185}, "percent_of_heat_by_frequency_cm-1": {"0 to 50": 50, "50 to 100": 33, "100 to 150": 6, "150 to 200": 2, "200 to 250": 1, "250 to 300": 1, "300 to 350": 2, "350 to 400": 1, "over 400": 4}, "percent_of_heat_by_branch": {"1": 25, "2": 30, "3": 22, "4": 2, "5": 3, "6": 1, "7 to 60": 17}, "modes_that_carry_the_most_heat": [{"branch": 3, "at": "q = (0, 1/9, 0)", "equivalent_wavevectors": 2, "frequency_cm-1": 36, "speed_km_per_s": 5.4, "lifetime_ps": 14, "percent_of_heat": 3.6}, {"branch": 2, "at": "q = (1/3, 1/9, 0)", "equivalent_wavevectors": 4, "frequency_cm-1": 36, "speed_km_per_s": 3.5, "lifetime_ps": 14, "percent_of_heat": 3.1}, {"branch": 1, "at": "q = (0, 0, 1/5)", "equivalent_wavevectors": 2, "frequency_cm-1": 19, "speed_km_per_s": 2.3, "lifetime_ps": 51, "percent_of_heat": 3.0}, {"branch": 3, "at": "q = (1/3, 0, 0)", "equivalent_wavevectors": 2, "frequency_cm-1": 49, "speed_km_per_s": 5.0, "lifetime_ps": 8.0, "percent_of_heat": 2.6}, {"branch": 3, "at": "q = (0, 1/9, 1/5)", "equivalent_wavevectors": 4, "frequency_cm-1": 50, "speed_km_per_s": 4.6, "lifetime_ps": 6.2, "percent_of_heat": 2.4}, {"branch": 3, "at": "q = (1/3, 1/9, 0)", "equivalent_wavevectors": 4, "frequency_cm-1": 54, "speed_km_per_s": 4.6, "lifetime_ps": 5.1, "percent_of_heat": 2.2}, {"branch": 1, "at": "q = (0, 1/9, 1/5)", "equivalent_wavevectors": 4, "frequency_cm-1": 24, "speed_km_per_s": 2.3, "lifetime_ps": 21, "percent_of_heat": 2.1}, {"branch": 2, "at": "q = (0, 1/9, 1/5)", "equivalent_wavevectors": 4, "frequency_cm-1": 31, "speed_km_per_s": 2.9, "lifetime_ps": 14, "percent_of_heat": 2.1}], "heat_capacity_weighted_anharmonic_linewidth_percent_of_frequency": 5.2, "cubic_forces_at_classical_thermal_displacements_percent_of_harmonic": 21, "four_phonon_percent_of_heat_carrying_phonons_scattering": 8, "tunnelling_percent_of_conductivity": 24}, "structure": {"cell": {"a": 12.774, "b": 5.794, "c": 8.891, "beta": 106.1}, "sites": [["K", "4i", 0.1148, 0, 0.4812], ["La", "4i", 0.1292, 0, 0.9274], ["La", "4i", 0.4105, 0, 0.7925], ["Ta", "4i", 0.3407, 0, 0.2967], ["O", "4g", 0, 0.2522, 0], ["O", "4i", 0.3223, 0, 0.4945], ["O", "8j", 0.0491, 0.2704, 0.7057], ["O", "8j", 0.2375, 0.2302, 0.1697]], "relaxed_in": "r²SCAN", "starting_structure": "a guess, made by putting other elements into another crystal's structure, and relaxing or resizing it with learned potentials"}, "ground_state": {"method": "r²SCAN", "program": "dft", "energy_above_hull_meV_per_atom": 0, "magnetic_order": "none"}, "notes_on_the_results": {"notes": ["The direction of the lowest principal value lies 2° from the normal to a and b.", "The conductivity would be 7% higher without four-phonon scattering, and unchanged in the relaxation-time approximation.", "Our own correction for the longest sound waves, which phono3py's mesh samples poorly, gives 13% of the conductivity.", "The grains' walls are taken to scatter every phonon. The conductivity in grains includes 0.53 W/(m K) of tunnelling, which was calculated again with the walls' scattering added to the modes' widths. The values by axis within one grain include tunnelling.", "Tunnelling isn't calculated again for the mean values without four-phonon scattering and with one isotope of each element, but is held at 0.53 W/(m K).", "By the fitted force constants, the lowest optical mode at Γ is 80 cm⁻¹, moving the atoms mostly along b, with 60% of its kinetic energy on Ta, 17% on O and 17% on La (15% on La1); and the lowest mode of the waves that double the cell, at q = (0, 0, 1/2), is 37 cm⁻¹, moving the atoms mostly along a, with 59% of its kinetic energy on La (33% on La1 and 26% on La2), 26% on Ta and 14% on O. Under 40 cm⁻¹ the fit can be off by tens of cm⁻¹, and can hide a weak instability. A mode can be low because its atoms are heavy, so these shares needn't show which atom is held most loosely.", "At 600 K its phonons are strongly damped. Heat then also shifts their frequencies, which is left out, and can change the value by a third or more.", "A separate calculation of its harmonic spectrum, by frozen waves, found no imaginary mode at its own wavevectors."]}, "run_times": {"this_property": ["Drawing of randomly displaced supercells: 1 s on 4 vCPUs (AMD EPYC).", "r²SCAN single point, 72 runs: from 6 s (60 atoms, 6 k-points) to 53 s (100 atoms, 6 k-points) on 16 vCPUs, summing to 22 min.", "r²SCAN single point, 2 runs (60 atoms, 4 k-points): 19 s each on 4 vCPUs (Intel Xeon).", "r²SCAN DFPT permittivity and Born charges with their ground state (20 atoms, 30 k-points, further k-points of its own for the field's response): 17 s on 16 vCPUs (Intel Xeon).", "phono3py and FourPhonon, phonon Boltzmann transport with three-phonon scattering and randomly sampled four-phonon processes, after a fit of force constants to given forces (20 atoms, 270 three-phonon q-points): 8.8 min on 16 vCPUs (AMD EPYC).", "Together these used 8.2 vCPU-hours."]}}